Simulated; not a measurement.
{"reaction": "V(O)H3 → V(O)H2 + H", "what": "Loss of H from trihydridooxovanadium as a radical, in the gas", "about": "Each species is calculated as one uncharged molecule in vacuum, in its lowest form found, whatever its form in a real solid, liquid or vapour. Molecules are chosen to fill series, and some have never been made.", "series": ["Loss of H from M(O)H3 as a radical, in the gas", "Loss of X from V(O)X3 as a radical, in the gas"], "method": {"program": "The DFT code, in Gaussian basis sets, with all electrons and scalar relativity (X2C).", "structures": "Shapes, conformers and spins were searched with the learned potential OrbMol-v2. The lowest few of each spin were then relaxed in PBE0-D3(BJ), which also gave the harmonic vibrations. That used x2c-TZVPPall on C and H, and the energies' basis on other atoms.", "energies": "Single points on those structures, each with a search for lower electronic states, in x2c-TZVPPall (quadruple zeta from K on) with added diffuse functions, and with no counterpoise correction. Open shells are unrestricted, and so is a singlet where that lowers it. Each species has the spin that is lowest in ωB97M-V, which is the main method. ωB97M(2) is a double hybrid. Its second-order term can fail badly for a partly filled d shell, above all in the first row.", "CCSD(T)": "On restricted Hartree–Fock orbitals, in x2c-TZVPPall, plus MP2's change on going to x2c-QZVPPall with added diffuse functions. Hf to Hg instead have cc-pwCVTZ-PP and cc-pwCVQZ-PP, with core potentials. The valence is correlated, with any shells just under it, and the rest is frozen. It isn't extrapolated to a complete basis.", "thermal_terms": "An ideal gas at 1 bar, of rigid rotors with PBE0-D3(BJ)'s unscaled harmonic vibrations. The entropy of modes under about 100 cm⁻¹ is damped by Grimme's formula. Only one conformer counts, so entropies and free energies of floppy molecules are rough. All the methods share these terms, and the spin–orbit shift.", "charges_and_bond_orders": "Intrinsic charges and spin populations come from the DFT code's own form of intrinsic atomic orbitals, and bond orders are Wiberg–Mayer indices in similar orbitals.", "spin_orbit_coupling": "Only degenerate radicals' first-order lowering is counted, from their PBE0 orbitals, or for a free atom from the DFT code's built-in PBE atom."}, "check_against_measurements": "This reaction counts as unchecked, as the check had too few cases like it. On 30 measured transition metals' bond enthalpies (nearly all to F, Cl or methyl, and none of them to Zr or Hf), ωB97M-V is off by a mean of 18 kJ/mol (4.8%), and passes the marks that were set beforehand.", "check_of_the_search": "Of 139 random reactions that were searched again, with 2.5 times the effort and other random starts, 0 of 263 species and 2 of 32 saddles came out over 4 kJ/mol lower. The largest fall in a barrier was 41 kJ/mol (13%). The reaction enthalpies moved by a mean of 0.1 kJ/mol (0.04%). That leaves out 1 whose repeat hadn't ended.", "doubts": ["Some of these results are doubtful; see the notes after them."], "products_less_reactants": {"enthalpy_at_298_K_kJ_per_mol": {"ωB97M-V": 201.3, "PBE0-D3(BJ)": 193.8, "r²SCAN-D4": 223.8, "ωB97M(2)": 227.0, "CCSD(T)": 220.3}, "agreement": "The 5 values agree on its sign. They span 33 kJ/mol, or 17% of ωB97M-V's.", "its_parts_kJ_per_mol": {"ωB97M-V electronic energy": 216.8, "spin–orbit shift": 0.0, "PBE0-D3(BJ) zero-point energy": -21.3, "heating to 298 K": 5.8}, "PBE0-D3(BJ)_entropy_at_298_K_J_per_mol_K": 126, "ωB97M-V_Gibbs_energy_at_1_bar_kJ_per_mol": {"298 K": 164, "500 K": 138, "700 K": 111}, "D3(BJ)_dispersion's_part_of_PBE0's_value_kJ_per_mol": 1.4}, "the_broken_bond_in_PBE0-D3(BJ)": {"ligand": "H", "distances_Å": {"V–H": 1.628}, "bond_order": 0.87, "relaxed_force_constant_N_per_m": 201, "ligand's_intrinsic_charge_e": -0.25, "ligand's_Bader_charge_e": -0.38, "electronic_energy_to_part_the_unrelaxed_fragments_kJ_per_mol": 213, "their_relaxation_afterwards_kJ_per_mol": {"the rest": -4, "the ligand": 0}}, "ceilings_on_the_rate": {"method": "A rough ceiling, as no path was searched: the equilibrium constant, times the rate at which the two products would rejoin if every collision of hard spheres 5 Å across did so, and at most kT/h. A barrier to rejoining, a change of spin or the need to line up makes the real rate lower, perhaps by powers of ten. It's the forward rate alone, in the high-pressure limit, so a small molecule at a reactor's pressure can be far slower, and a surface far faster. The rates aren't checked against measurements, and an error of 10 kJ/mol changes one 8-fold at 300 °C. The methods share their entropies, whose error can be tenfold too, and isn't in the spread.", "200 °C": {"log10_of_the_rate_per_s": {"ωB97M-V": -5.0, "PBE0-D3(BJ)": -4.2, "r²SCAN-D4": -7.5, "ωB97M(2)": -7.8, "CCSD(T)": -7.1}, "spread_across_methods_in_powers_of_ten": 3.7, "in_ωB97M-V": {"set_by": "the products' parting", "ΔH_kJ_per_mol": 203, "log10_of_the_prefactor_of_exp(−ΔH/RT)_per_s": 17.5}}, "300 °C": {"log10_of_the_rate_per_s": {"ωB97M-V": -1.1, "PBE0-D3(BJ)": -0.4, "r²SCAN-D4": -3.2, "ωB97M(2)": -3.5, "CCSD(T)": -2.8}, "spread_across_methods_in_powers_of_ten": 3.0, "in_ωB97M-V": {"set_by": "the products' parting", "ΔH_kJ_per_mol": 204, "log10_of_the_prefactor_of_exp(−ΔH/RT)_per_s": 17.5}}, "400 °C": {"log10_of_the_rate_per_s": {"ωB97M-V": 1.6, "PBE0-D3(BJ)": 2.2, "r²SCAN-D4": -0.1, "ωB97M(2)": -0.4, "CCSD(T)": 0.1}, "spread_across_methods_in_powers_of_ten": 2.6, "in_ωB97M-V": {"set_by": "the products' parting", "ΔH_kJ_per_mol": 205, "log10_of_the_prefactor_of_exp(−ΔH/RT)_per_s": 17.5}}}, "species": [{"species": "V(O)H3", "name": "trihydridooxovanadium", "formula": "H3OV", "spin": "singlet", "starts_relaxed": {"by the learned potential": 16, "by DFT, until clearly higher": 3}, "in_PBE0-D3(BJ)": {"bonds_to_the_centre": [{"ligand": "O", "count": 1, "distances_Å": {"V–O": 1.534}, "bond_order": 2.22, "relaxed_force_constant_N_per_m": 972, "ligand's_intrinsic_charge_e": -0.38}, {"ligand": "H", "count": 3, "distances_Å": {"V–H": 1.628}, "bond_order": 0.87, "relaxed_force_constant_N_per_m": 201, "ligand's_intrinsic_charge_e": -0.25}], "angles_degrees": {"H–V–H": [115], "H–V–O": [103]}, "centre's_charge_e": {"intrinsic": 1.14, "Bader": 1.85}, "dipole_moment_D": 1.9, "highest_filled_level_eV": -9.47, "orbital_gap_eV": 6.14, "zero_point_energy_kJ_per_mol": 59.8, "entropy_at_298_K_J_per_mol_K": 247, "strongest_harmonic_infrared_bands_[cm⁻¹,km/mol]": [[660, 70], [679, 145], [1177, 203], [1868, 524], [1883, 66]], "atoms_Å": "V 0.000 0.000 0.000; O -0.169 1.143 -1.009; H -0.883 0.504 1.271; H 1.609 -0.030 0.243; H -0.605 -1.280 -0.802"}}, {"species": "V(O)H2", "name": "dihydridooxovanadium", "formula": "H2OV", "spin": "doublet", "⟨S²⟩_in_ωB97M-V": 0.765, "starts_relaxed": {"by the learned potential": 16, "by DFT, until clearly higher": 5}, "in_PBE0-D3(BJ)": {"bonds_to_the_centre": [{"ligand": "O", "count": 1, "distances_Å": {"V–O": 1.547}, "bond_order": 2.21, "relaxed_force_constant_N_per_m": 920, "ligand's_intrinsic_charge_e": -0.45}, {"ligand": "H", "count": 2, "distances_Å": {"V–H": 1.646}, "bond_order": 0.84, "relaxed_force_constant_N_per_m": 182, "ligand's_intrinsic_charge_e": -0.3}], "angles_degrees": {"H–V–H": [106], "H–V–O": [106]}, "centre's_charge_e": {"intrinsic": 1.06, "Bader": 1.65}, "centre's_intrinsic_spin_population": 1.24, "dipole_moment_D": 3.94, "highest_filled_level_eV": -7.65, "orbital_gap_eV": 4.82, "zero_point_energy_kJ_per_mol": 38.4, "entropy_at_298_K_J_per_mol_K": 259, "strongest_harmonic_infrared_bands_[cm⁻¹,km/mol]": [[510, 172], [630, 79], [1142, 227], [1783, 341], [1824, 142]], "atoms_Å": "V 0.000 0.000 0.000; O -0.090 1.222 -0.944; H -0.860 0.413 1.341; H 1.572 -0.078 0.481"}}, {"species": "H", "name": "hydrogen atom", "formula": "H", "smiles": "[H]", "spin": "doublet", "⟨S²⟩_in_ωB97M-V": 0.75}], "notes_on_the_results": {"doubts": ["CCSD(T) is unsure for V(O)H3, whose T1 diagnostic is 0.041.", "CCSD(T) is unsure for V(O)H2, whose T1 diagnostic is 0.045."]}, "run_times": ["search over shapes, conformers and spins, with the learned potential OrbMol-v2, 2 runs (4 to 5 atoms): 19 to 22 s each on 4 vCPUs (AMD EPYC).", "PBE0-D3(BJ) relaxations and vibrations, in the DFT code, 3 runs (1 to 5 atoms): 4 to 176 s each on 4 vCPUs (AMD EPYC, Intel Xeon).", "single points in four functionals, with PBE0's charges and bond orders, in the DFT code, 3 runs (1 to 5 atoms): 7 to 69 s each on 4 vCPUs (AMD EPYC, Intel Xeon).", "CCSD(T) in a triple-zeta basis, and MP2 in a quadruple-zeta one, in the DFT code, 3 runs (1 to 5 atoms): 2 to 49 s each on 4 vCPUs (AMD EPYC).", "PBE0-D3(BJ) single points of the two unrelaxed fragments, in the DFT code (4 atoms): 8 s on 4 vCPUs (AMD EPYC)."]}